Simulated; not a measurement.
{"what": "The passage of one Na atom through monolayer 1H-WSe₂ with a vacancy of one W and three of its Se neighbours (cut from the upper face).", "series": ["Metals through monolayer 1H-WSe₂ with a vacancy of one W and three of its Se neighbours (cut from the upper face) (the metal changes)", "Na through openings in monolayer 1H-WSe₂ (the opening changes)"], "method": "Plane-wave PAW DFT in our DFT code, with a smooth cutoff about 450 eV, Gaussian smearing of 0.01 eV, a dipole correction and a search for lower electronic states at each minimum and top. Structures, and every value that names no other method, are from r²SCAN+rVV10 on Γ alone, at its own lattice constant. The values of HSE06+rVV10, rev-vdW-DF2, RPBE are single points at those structures, and not their own minima or saddles. HSE06's rVV10 has our DFT code's own fitted damping. RPBE has no dispersion. Each value under energies includes the change that r²SCAN+rVV10 gave on a Γ-centred 3×3 k-mesh. The periodic cell is neutral, with one guest, and the sheet free-standing, with no substrate, metal film or field. Energies are static, with no zero-point or thermal terms, and with collinear spin and no spin–orbit coupling.", "search": "The learned potential PET-MAD-S 1.6 proposed the structures: it dropped the atom on up to ten spots of each face (or of one, where they're alike) and put it at 16 random places in the sheet, all within 2.5 Å of the defect's middle, and relaxed 10 ways through, of which 1 had its minima relaxed in DFT. The minima and tops given here were then relaxed in r²SCAN+rVV10, with every atom free and the cell fixed, the tops by a climbing elastic band. The atom was also dropped into the widest channel in r²SCAN+rVV10 itself. The path is the lowest over all those hops, which may be joined through copies by symmetry. Hops that looked far lower than the highest weren't climbed. No path was tried on which the atom stays behind in place of one of the sheet's, so a lower route may exist.", "lab_check": "The barriers are unchecked, as we found no measured one for a metal's passage through a known opening. Against related measurements, mostly on supported sheets or bulk crystals, r²SCAN+rVV10 missed two of our marks. Taking a top under the free atom's energy plus 0.3 eV as passable, it gave 4 of 5 reported outcomes (3 of them inferred with DFT's help), but not the only one that was blocked, Au at bilayer silica. For K on graphene it gave a binding 46% (0.46 eV) stronger, and a height just over 7% lower, than those on graphite, against marks of 25% and 7%. It met our marks on 6 bond lengths in graphene's holes (1.2% off on average; 4 are EXAFS fits of N-doped carbon powders) and on adatoms' sites and magnetism (5 of 6 right, but not Co's site).", "known_errors": "The search can miss a lower path or minimum. A second one, with other random starts and twice the effort, moved 5 of 58 random cases' barriers by over 0.1 eV: one down by 0.4 eV (53%), and four up by 8 to 14%. Another learned potential led DFT to a barrier over 0.1 eV lower in 2 of 27 (by 4 to 5%), and to such a deeper minimum in 1 of 28 (by 7% of its binding). Cells about twice as large moved 10 barriers by 0.05 eV on average (1.5% of their mean, but 45% of the smallest), and their binding energies by up to 7%, though the cases that depend most on the k-mesh weren't among them. In 4 cases VASP, on the same structures, differed by up to 0.02 eV in the barrier (at most 8%) and up to 0.13 eV in the binding energy (29% of that one).", "definitions": "A minimum counts if the guest has pulled none of the sheet's atoms from its place and lies within 3.3 Å of the defect's axis, or else only where no other was found. A landing is the lowest such one that an atom dropped from that side relaxed into, which can lie within the sheet, or at which the proposed paths stopped at over 2.2 Å from the middle on that side, if the way from there has the same top. A barrier is the path's top over that landing, so it leaves out the energy to get away again afterwards. The binding energy is the free atom's and the empty sheet's, less that of the deepest minimum that counts, which needn't lie on the path. A height is over the sheet's middle plane, as that lies about the atom. The solid metal is bcc Na.", "empty_sheet": {"cell": "W26Se51", "unstrained_lattice_constant_A": 3.299, "faces_are_alike": false, "widest_straight_channel_radius_to_the_nuclei_A": 1.76, "cell_moment_muB": {"r²SCAN+rVV10": 0.0, "HSE06+rVV10": 0.0, "rev-vdW-DF2": 0.0, "RPBE": 0.0}, "highest_filled_and_lowest_empty_level_from_the_upper_vacuum_eV": {"r²SCAN+rVV10": [-5.17, -4.31], "HSE06+rVV10": [-5.39, -4.2]}, "about": "This is the lowest form that was found from starts near the plain cut. One whose atoms have hopped to other sites could be lower.", "largest_move_as_the_opening_relaxed_A": 2.64, "rebuilt": "Its lowest form that was found, which is used here, has moved one Se from a height of -1.7 to 0.9 Å."}, "free_atom_moment_muB": {"r²SCAN+rVV10": 1.0, "HSE06+rVV10": 1.0, "rev-vdW-DF2": 1.0, "RPBE": 1.0}, "outcome": "In r²SCAN+rVV10 the opening holds the atom 1.5 eV more tightly than the perfect sheet does, so getting away costs more than passing.", "energies": {"barrier_from_above_eV": {"r²SCAN+rVV10": 1.17, "HSE06+rVV10": 1.14, "rev-vdW-DF2": 1.15, "RPBE": 1.09}, "barrier_from_below_eV": {"r²SCAN+rVV10": 1.1, "HSE06+rVV10": 1.05, "rev-vdW-DF2": 1.09, "RPBE": 1.04}, "binding_energy_eV": {"r²SCAN+rVV10": 2.32, "HSE06+rVV10": 2.31, "rev-vdW-DF2": 2.03, "RPBE": 1.81}, "top_over_the_free_atom_eV": {"r²SCAN+rVV10": -1.15, "HSE06+rVV10": -1.18, "rev-vdW-DF2": -0.88, "RPBE": -0.72}, "deepest_minimum_over_the_solid_metal_eV": {"r²SCAN+rVV10": -1.19}, "top_over_the_solid_metal_eV": {"r²SCAN+rVV10": -0.02}, "deepest_minimum_over_an_adatom_on_the_perfect_sheet_eV": {"r²SCAN+rVV10": -1.52, "HSE06+rVV10": -1.58, "rev-vdW-DF2": -1.51, "RPBE": -1.64}, "top_over_an_adatom_on_the_perfect_sheet_eV": {"r²SCAN+rVV10": -0.35, "HSE06+rVV10": -0.44, "rev-vdW-DF2": -0.36, "RPBE": -0.54}}, "agreement": {"barrier_from_above": "The 4 functionals span 0.08 eV (7% of r²SCAN+rVV10's value), and agree on the sign.", "binding_energy": "The 4 functionals span 0.51 eV (22% of r²SCAN+rVV10's value), and agree on the sign.", "top_over_the_free_atom": "The 4 functionals span 0.46 eV (40% of r²SCAN+rVV10's value), and agree on the sign."}, "rates": {"about": "log₁₀ of the passages a second of an atom at the upper landing, by Arrhenius's law with an assumed, and not calculated, attempt frequency of 10¹³ per second. It leaves out getting away on the far side, and the atom's leaving by easier ways.", "at_100_C": {"r²SCAN+rVV10": -2.8, "HSE06+rVV10": -2.4, "rev-vdW-DF2": -2.5, "RPBE": -1.7, "spread_in_decades": 1.1}, "at_400_C": {"r²SCAN+rVV10": 4.2, "HSE06+rVV10": 4.5, "rev-vdW-DF2": 4.4, "RPBE": 4.8, "spread_in_decades": 0.6}}, "landing_from_above": {"height_A": 2.51, "nearest_neighbours_A": {"Se": [3.04, 3.1], "W": [3.27, 3.28]}, "guest_hirshfeld_moment_muB": 0.01, "guest_bader_charge_e": 0.87, "largest_move_of_a_sheet_atom_A": 0.41, "cell_moment_muB": {"r²SCAN+rVV10": 1.0, "HSE06+rVV10": 1.0, "rev-vdW-DF2": 1.0, "RPBE": 1.0}, "highest_filled_and_lowest_empty_level_from_the_upper_vacuum_eV": {"r²SCAN+rVV10": [-4.54, -4.14], "HSE06+rVV10": [-4.82, -4.04]}}, "landing_from_below": {"height_A": -2.74, "nearest_neighbours_A": {"Se": [3.01, 3.03], "W": [3.28, 3.35]}, "guest_hirshfeld_moment_muB": 0.0, "guest_bader_charge_e": 0.87, "largest_move_of_a_sheet_atom_A": 0.39, "cell_moment_muB": {"r²SCAN+rVV10": 1.0, "HSE06+rVV10": 1.0, "rev-vdW-DF2": 1.0, "RPBE": 1.0}, "highest_filled_and_lowest_empty_level_from_the_upper_vacuum_eV": {"r²SCAN+rVV10": [-4.88, -4.55], "HSE06+rVV10": [-5.12, -4.45]}}, "top_of_the_path": {"height_A": -0.57, "nearest_neighbours_A": {"Se": [2.63, 2.65, 2.66], "W": [3.17, 3.2, 3.42, 3.47]}, "guest_hirshfeld_moment_muB": 0.01, "guest_bader_charge_e": 0.81, "largest_move_of_a_sheet_atom_A": 0.87, "cell_moment_muB": {"r²SCAN+rVV10": 1.0, "HSE06+rVV10": 1.0, "rev-vdW-DF2": 1.0, "RPBE": 1.0}, "highest_filled_and_lowest_empty_level_from_the_upper_vacuum_eV": {"r²SCAN+rVV10": [-4.98, -4.74], "HSE06+rVV10": [-5.2, -4.61]}, "energy_of_bending_the_sheet_alone_eV": 1.14}, "path": {"about": "From above to below, in r²SCAN+rVV10, without the finer mesh. Energies count from the landing from above, and the images' include the smearing's entropy.", "steps": [{"minimum_eV": 0.0, "height_A": 2.51, "nearest_neighbours_A": {"Se": [3.04, 3.1], "W": [3.27, 3.28]}}, {"hop": "climbed", "top_eV": 1.14, "images_height_A": [2.51, 2.13, 1.59, 0.88, 0.24, -0.57, -1.39, -2.27, -2.74], "images_eV": [0.0, 0.14, 0.33, 0.48, 0.84, 1.14, 0.92, 0.3, 0.07], "images_cell_moment_muB": [1.0, 1.0, 1.0, 1.0, 1.0, 1.0, 1.0, 1.0, 1.0]}, {"minimum_eV": 0.07, "height_A": -2.74, "nearest_neighbours_A": {"Se": [3.01, 3.03], "W": [3.28, 3.35]}}], "crosses_this_far_from_the_axis_A": 0.2}, "structures": {"about": "Cartesian positions in Å, from r²SCAN+rVV10, of the guest and of 24 of the sheet's atoms about its way.", "cell": [[14.846, 8.572, 0.0], [-14.846, 8.572, 0.0], [0.0, 0.0, 17.0]], "empty": ["W 3.30 0.01 -0.01", "Se 4.90 -0.91 1.67", "Se 4.91 -0.97 -1.68", "Se -3.05 1.76 1.53", "Se -3.29 1.90 -1.81", "Se 1.18 -0.68 0.91", "W -1.62 2.91 -0.21", "Se 0.07 1.68 -1.38", "Se -1.61 4.69 1.58", "W 1.68 2.93 -0.11", "Se 3.20 1.92 1.63", "Se 3.30 1.84 -1.72", "Se 1.62 4.75 1.62", "Se 1.69 4.78 -1.76", "W -1.69 -2.92 -0.11", "Se -0.06 -3.73 1.63", "Se 0.05 -3.77 -1.72", "W 1.64 -2.86 -0.01", "Se 3.24 -3.79 1.67", "Se 3.29 -3.77 -1.68", "Se -3.30 -3.78 1.62", "Se -4.87 -0.95 1.58", "W -3.34 -0.05 -0.21", "Se -1.42 -0.90 -1.38"], "landing_from_above": ["Na -0.01 1.75 2.40", "W 3.29 -0.10 0.03", "Se 4.92 -0.93 1.70", "Se 4.91 -1.00 -1.67", "Se -2.97 1.74 1.48", "Se -3.24 1.87 -1.77", "Se 1.20 -0.69 1.06", "W -1.51 2.97 -0.25", "Se 0.05 1.86 -1.75", "Se -1.57 4.72 1.57", "W 1.55 2.96 -0.19", "Se 3.10 1.92 1.57", "Se 3.25 1.78 -1.69", "Se 1.58 4.76 1.58", "Se 1.69 4.83 -1.80", "W -1.70 -2.90 -0.10", "Se -0.08 -3.73 1.64", "Se 0.06 -3.75 -1.70", "W 1.66 -2.84 0.03", "Se 3.25 -3.79 1.69", "Se 3.30 -3.76 -1.66", "Se -3.32 -3.78 1.63", "Se -4.88 -0.98 1.61", "W -3.33 -0.15 -0.19", "Se -1.33 -0.84 -1.29"], "landing_from_below": ["Na 1.39 -0.70 -2.56", "W 3.28 -0.14 0.05", "Se 4.93 -0.94 1.71", "Se 4.92 -1.01 -1.66", "Se -2.99 1.77 1.48", "Se -3.27 1.89 -1.79", "Se 1.24 -0.70 1.19", "W -1.55 2.96 -0.25", "Se 0.04 1.85 -1.73", "Se -1.58 4.70 1.56", "W 1.55 2.97 -0.19", "Se 3.10 1.92 1.56", "Se 3.23 1.76 -1.68", "Se 1.57 4.74 1.58", "Se 1.69 4.83 -1.81", "W -1.71 -2.89 -0.10", "Se -0.07 -3.71 1.64", "Se 0.08 -3.72 -1.69", "W 1.69 -2.80 0.03", "Se 3.26 -3.80 1.69", "Se 3.32 -3.76 -1.66", "Se -3.32 -3.77 1.63", "Se -4.87 -0.97 1.60", "W -3.34 -0.10 -0.19", "Se -1.38 -0.86 -1.33"], "top_of_the_path": ["Na 0.28 -0.12 -0.54", "W 3.36 -0.17 0.21", "Se 5.03 -0.97 1.84", "Se 4.90 -1.04 -1.56", "Se -2.87 1.67 1.33", "Se -3.24 1.88 -1.84", "Se 1.55 -0.89 1.67", "W -1.50 3.06 -0.34", "Se 0.03 2.09 -1.96", "Se -1.55 4.71 1.54", "W 1.52 3.05 -0.24", "Se 3.05 1.96 1.58", "Se 3.20 1.69 -1.61", "Se 1.55 4.77 1.57", "Se 1.70 4.90 -1.84", "W -1.85 -2.85 -0.23", "Se -0.16 -3.64 1.59", "Se 0.14 -3.63 -1.62", "W 1.82 -2.83 0.19", "Se 3.34 -3.87 1.83", "Se 3.35 -3.73 -1.57", "Se -3.35 -3.73 1.57", "Se -4.85 -1.00 1.54", "W -3.40 -0.22 -0.33", "Se -1.76 -1.05 -1.92"]}, "run_times": ["relaxation with r²SCAN+rVV10 in our DFT code (3 atoms): 8 s on 8 vCPUs (AMD EPYC).", "starting structures, relaxed by the learned potential PET-MAD-S 1.6 (77 atoms): 71 s on 4 vCPUs (AMD EPYC).", "r²SCAN+rVV10 relaxations in our DFT code, with searches for lower electronic states, 30 runs (77 to 78 atoms): 154 to 754 s each on 16 vCPUs (AMD EPYC, Intel Xeon, Intel Xeon 6975P-C).", "a search for resting places and paths, by the learned potential PET-MAD-S 1.6 (78 atoms): 485 s on 8 vCPUs (Intel Xeon).", "r²SCAN+rVV10 climbing elastic band in our DFT code, with a search for lower electronic states at its top (78 atoms): 5,364 s on 16 vCPUs (Intel Xeon).", "single points in our DFT code, with searches for lower electronic states, by r²SCAN+rVV10, rev-vdW-DF2, RPBE, 5 runs (1 to 78 atoms): 30 to 1,140 s each on 16 vCPUs (AMD EPYC, Intel Xeon).", "HSE06+rVV10 single point in our DFT code, started from r²SCAN+rVV10's, with searches for lower electronic states, 3 runs (78 atoms): 53 to 153 s each on one H100.", "single points in our DFT code, with searches for lower electronic states, by r²SCAN+rVV10 (77 atoms): 505 s on 16 vCPUs (AMD EPYC).", "HSE06+rVV10 single point in our DFT code, started from r²SCAN+rVV10's, with searches for lower electronic states, 2 runs (1 to 77 atoms): 17 to 62 s each on one H200.", "r²SCAN+rVV10 relaxation of the solid metal in our DFT code (1 atoms): 9 s on 8 vCPUs (AMD EPYC)."]}